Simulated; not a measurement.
{"formula": "Nb2S2ICl", "space_group": "Imm2", "property": "effective masses", "method": {"name": "r²SCAN without spin–orbit coupling or phonons, as the bare bands' conductivity masses, averaged over each edge's carriers at 300 K", "program": "The DFT code and BoltzTraP2 26.3.1"}, "notes": ["A carrier's mass is the harmonic mean over directions.", "The distance to the next band is the least at one k-point, among the states within 0.1 eV of the edge.", "Coordinates of k are in the reciprocal axes of the conventional cell."], "caution": "Some of these results are doubtful; see the notes after them.", "structure": {"cell": {"a": 7.486, "b": 7.422, "c": 10.136}, "sites": [["Nb", "4c", 0.2176, 0, 0], ["Nb", "4d", 0, 0.1846, 0.1939], ["S", "4c", 0.265, 0, 0.2329], ["S", "4d", 0, 0.2304, 0.9589], ["I", "4c", 0.2514, 0, 0.7054], ["Cl", "4d", 0, 0.277, 0.4611]], "relaxed_in": "r²SCAN", "starting_structure": "a calculated one, made by putting other elements into a structure from the Materials Project or the Crystallography Open Database and relaxing it with the learned potential PET-OMat"}, "values": {"electron_mass_mₑ": 1.6, "electron_masses_by_direction_mₑ": {"along a": 0.67, "along c": 4.3, "along b": 8.4}, "electron_density_of_states_mass_mₑ": 2.5, "effective_density_of_conduction_states_at_300_K_per_cm3": 1e+20, "conduction_bottom_at": "zone-boundary point k = (0, 0, 1)", "distance_to_the_next_conduction_band_eV": 0.32, "hole_mass_mₑ": 2.5, "hole_masses_by_direction_mₑ": {"along a": 1.2, "along b": 4.4, "along c": 8.5}, "hole_density_of_states_mass_mₑ": 2.6, "effective_density_of_valence_states_at_300_K_per_cm3": 1.1e+20, "valence_top_at": "zone-boundary point k = (0, 0, 1)", "distance_to_the_next_valence_band_eV": 0.48}, "ground_state": {"method": "r²SCAN", "program": "dft", "energy_above_hull_meV_per_atom": 33, "magnetic_order": "none"}, "notes_on_the_results": {"notes": ["The gap of these bands, 0.34 eV, is well under HSE06's with spin–orbit coupling, 0.92, so their edges may be other states than the real ones, or have other shapes.", "The remaining notes are on the crystal's structure and ground state.", "In r²SCAN, a gap as narrow as this crystal's is often half the real one, or less."], "on_the_method": {"known_error": "These bands' gap is far from HSE06's, which our tests don't cover, and a light band's mass can then be off by a factor of two or more."}}, "run_times": {"this_property": ["r²SCAN single point with band energies (12 atoms, 72 k-points, bands at 38 k-points): 51 s on 4 vCPUs (Intel Xeon).", "r²SCAN single point with band energies, 4 runs (12 atoms, 72 k-points): from 28 s (bands at 172 k-points) to 59 s (bands at 320 k-points) on 16 vCPUs (Intel Xeon), summing to 3.0 min.", "BoltzTraP2, band interpolation and Boltzmann transport (12 atoms, 4 bands, 404 irreducible k-points): 6 s on 4 vCPUs (AMD EPYC).", "Together these used 51 vCPU-minutes."]}}